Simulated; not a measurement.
{"formula": "Ge3As2Te6", "space_group": "R-3m", "property": "band gap", "method": {"name": "HSE06, without phonons or spin–orbit coupling, but for the values that name the coupling", "program": "dft"}, "notes": ["HSE06's band edges were sought on its k-mesh, at points where the ground state's bands lie at or near their edges, and where its own levels pointed to a narrower gap. So a place that symmetry doesn't fix is usually taken from those bands, and is only rough.", "The change that spin–orbit coupling makes to the gap is from HSE06 made self-consistent with it.", "In our tests on 16 gaps under 4 eV, HSE06 with the coupling was 0.2 eV narrower than measured on average, and it can be 1 eV narrower in an ionic crystal.", "Coordinates of k are in the reciprocal axes of the conventional cell.", "The remaining notes are on the crystal's structure and ground state.", "The ground state's two gaps alone don't show whether spin–orbit coupling has inverted the bands."], "caution": "Some of these results are doubtful; see the notes after them.", "values": {"band_gap_eV": 0.4, "gap_type": "indirect", "valence_top_at": "zone-boundary point k = (0, 0, 1.5)", "conduction_bottom_at": "near k = (0.04, 0.04, 1.45)", "least_direct_gap_eV": 0.51, "least_direct_gap_at": "zone-boundary point k = (0, 0, 1.5)", "band_gap_with_spin_orbit_eV": 0.26, "gap_type_with_spin_orbit": "direct, or nearly so", "least_direct_gap_with_spin_orbit_eV": 0.26}, "structure": {"cell": {"a": 4.131, "c": 60.533}, "sites": [["Ge", "3a", 0, 0, 0], ["Ge", "6c", 0, 0, 0.2755], ["As", "6c", 0, 0, 0.4498], ["Te", "6c", 0, 0, 0.0859], ["Te", "6c", 0, 0, 0.1916], ["Te", "6c", 0, 0, 0.362]], "relaxed_in": "r²SCAN+rVV10", "starting_structure": "a calculated one from the Materials Project"}, "ground_state": {"method": "r²SCAN+rVV10", "program": "dft", "energy_above_hull_meV_per_atom": 33, "band_gap_eV": 0.22, "band_gap_with_spin_orbit_eV": 0.09, "magnetic_order": "none"}, "notes_on_the_results": {"notes": ["At their nearest, the two edges' k-points lie 0.13 Å⁻¹ apart.", "In so narrow a gap the coupling may have inverted the bands, which this calculation doesn't check."], "on_the_method": {"known_error": "In our tests on 27 semiconductors to which it gave under 1 eV, HSE06 missed the measured gap by 0.2 eV on average."}}, "run_times": {"this_property": ["HSE06 single point with band energies, 2 runs (11 atoms, 49 k-points): 64 s (bands at 3 k-points) and 2.0 min (bands at 8 k-points) on 16 vCPUs (AMD EPYC).", "HSE06+SOC single point with band energies, 4 runs (11 atoms, 49 k-points): from 5.4 min (bands at 2 k-points) to 5.9 min (bands at 3 k-points) on 32 vCPUs (AMD EPYC), summing to 23 min.", "Together these used 13 vCPU-hours."]}}